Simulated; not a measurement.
{"formula": "Fe6NiPt", "space_group": "Cmmm", "property": "plasma frequency and Fermi velocity", "method": {"name": "r²SCAN", "program": "The DFT code and BoltzTraP2 26.3.1", "known_error": "In our tests on 28 metals, its plasma frequencies missed the measured ones by 13% in the median and were mostly too high, most of all in the magnets Fe and FeSn, at 1.7 and 2.6 times the measured."}, "notes": ["BoltzTraP2 interpolated the bands from 2253 irreducible k-points. The sums over the Fermi surface are at 300 K, without spin–orbit coupling. The plasma frequency is Drude's, unscreened. All electrons are taken to have one mean free path λ, which isn't calculated. Correlations that make electrons heavier are left out.", "These are the figures of the magnetic order that is given, and can change much with that order.", "The remaining notes are on the crystal's structure and ground state.", "r²SCAN puts the magnetic metals Cr, Fe and Co too low in energy beside many of their compounds, so one that has been made can seem unstable, most of all where that element is among its competing phases.", "r²SCAN can give a metal moments that are too large, or that the real one lacks, and can choose the wrong order."], "values": {"plasma_frequency_eV": 5.85, "rms_fermi_velocity_1e5_m_per_s": 5.58, "resistivity_times_mean_free_path_1e-16_ohm_m2": 10.9, "lowest_plasma_frequency_eV": 5.6, "highest_plasma_frequency_eV": 6.29, "resistivity_times_mean_free_path_along_best_axis_1e-16_ohm_m2": 8.6, "resistivity_times_mean_free_path_along_worst_axis_1e-16_ohm_m2": 12.6, "spin_polarisation_of_current_percent": 77}, "structure": {"cell": {"a": 5.998, "b": 8.136, "c": 4.044}, "sites": [["Fe", "4e", 0.25, 0.25, 0], ["Fe", "4h", 0.2369, 0, 0.5], ["Fe", "4j", 0, 0.2495, 0.5], ["Ni", "2a", 0, 0, 0], ["Pt", "2b", 0.5, 0, 0]], "relaxed_in": "r²SCAN", "starting_structure": "a calculated one from the Alexandria database"}, "ground_state": {"method": "r²SCAN", "program": "dft", "energy_above_hull_meV_per_atom": 44, "magnetic_order": "ferromagnetic"}, "notes_on_the_results": {"notes": ["The plasma frequency is 6.29 eV along a, 5.63 along b and 5.60 along c, with a root mean square of 5.85.", "The resistivity times λ is 8.60 × 10⁻¹⁶ Ω m² along a, 12.6 along b and 12.6 along c, with a harmonic mean of 10.9.", "The mean plasma frequency is 5.51 eV for the majority spin and 1.97 eV for the minority spin, which add in squares. In these sums the two spins have 0.13 and 0.38 states per eV and atom, with root-mean-square velocities of 10.3 and 2.19 × 10⁵ m/s. With one relaxation time, the current's spin polarisation is 77%, in favour of the majority spin."]}, "run_times": {"this_property": ["r²SCAN single point with band energies, 12 runs (8 atoms, 864 k-points, spin-polarised): from 20 s (bands at 137 k-points) to 37 s (bands at 450 k-points) on 16 vCPUs (AMD EPYC), summing to 5.3 min.", "BoltzTraP2, band interpolation and Boltzmann transport, 4 runs (8 atoms, 14 bands): from 31 s (137 irreducible k-points) to 46 s (2,253 irreducible k-points) on 4 vCPUs (AMD EPYC), summing to 2.5 min.", "Together these used 95 vCPU-minutes."]}}